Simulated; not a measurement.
{"property": "migration barrier of a dopant or an impurity", "host": "HfSiO4", "host_structure": "zircon-type", "guest": "N", "defect": "interstitial N", "charge": -3, "unpaired_electrons": 0, "choice_of_charge": "A rough first look in r²SCAN tried the charges +3, +1, −1 and −3. This one was taken as the lowest of those over part of the gap. It needn't be the stable one at a given Fermi level.", "definition": "The highest point of the lowest path that was found on which the guest can travel without end in at least one direction, counted from the defect's lowest form (a form is a relaxed local minimum), at a fixed charge and spin. As for diffusion in equilibrium, the path needn't pass through that form, though a guest that starts there has to get out of it first. The guest may take a host atom's site while that atom stays beside it (within 3.3 Å for the lowest form, unless the path has a lower one, and about 4.7 Å on the way, or 0.3 Å more in the larger cell). It leaves out the energy to form the defect, and any trapping at others.", "method": "Plane-wave PAW DFT in our DFT code, on the host's r²SCAN lattice, with the supercell fixed and all atoms free. Forms were relaxed from many starts and joined by climbing-image elastic bands, in r²SCAN at 420 eV, in 96 sites with one mean-value k-point. The search then went on from its low forms and hops in 324 sites with the Γ point. In all it took 167 relaxations and 120 bands in r²SCAN. r²SCAN's barrier is from single points on the deciding structures, at 520 eV with one mean-value k-point. HSE06's adds to each of those the change from r²SCAN to HSE06 in the 96-site cell, where both relaxed the forms and the bands. HSE06 had no search of its own. The barrier has no spin polarisation. Single points at 420 eV, with the searches' k-points, then tested the lowest form and the highest saddle against r²SCAN's triplet and, if that lay under 2.5 eV above, against a start with opposite spins. Warnings about magnetism can come from those. A charged cell has a uniform background, and no correction, which would nearly cancel in a barrier. There is no zero-point, thermal, spin–orbit or added dispersion term.", "known_errors": "Against measured barriers of interstitials, r²SCAN missed 13 in covalent semiconductors, mostly silicon, by 0.11 eV on average (at worst 0.75 too low); 5 of H, Li and He in TiO₂, SnO₂ and In₂O₃ by 0.42 eV on average (at worst 1.15 too low); and 10 loosely measured ones, most in nitrides, by 0.43 eV on average (at worst 1.15 too low). HSE06 did about as well. None was of a halogen or in HfO₂, ZrO₂ or Al₂O₃, and a measured barrier can include trapping or be along a harder direction. The search can miss a lower form or path. A second one, with other random starts and twice the effort, moved 3 of 97 barriers by over 0.1 eV. VASP, on the same structures, came within 0.02 eV of 18 r²SCAN barriers of closed-shell defects in hosts with a gap, on average, and 0.11 at worst.", "migration_barrier_eV": {"r2SCAN": 1.64, "HSE06": 1.66}, "r2SCAN_barrier_is_for_travel": "along [0 1 0]", "directions": {"about": "These are r²SCAN's as relaxed, and those by extent count from form A. Directions and planes are in the conventional cell, and stand for their equivalents, which together may span more dimensions than one path does. All but the lowest had a lighter search, and so are upper bounds.", "r2SCAN_barriers_by_extent_of_travel_eV": {"along [0 1 0]": 1.64, "in all three dimensions": 1.72}, "if_it_never_rests_on_a_host_site": {"r2SCAN_barrier_eV": 0.85, "from_a_form_whose_r2SCAN_energy_is_eV": 0.79, "which_is": "N between the sites. Nearest to the guest are 2 Si at 1.80 to 1.82 Å, 1 Hf at 2.19 Å and 1 O at 2.25 Å."}}, "path": {"about": "Structures and energies here are r²SCAN's as relaxed, before the final single points, and energies count from form A. A letter stands for all of a form's copies by symmetry, and a hop may be taken either way. Up to five of the lowest forms are listed, with those on the path. Other atoms than those named may lie well off their sites.", "forms": {"A": {"r2SCAN_energy_eV": 0.0, "is": "N on a site of O, with a displaced O atom 3.0 Å from it. Nearest to the guest are 1 Si at 1.65 Å and 1 Hf at 2.05 Å."}, "B": {"r2SCAN_energy_eV": 0.02, "is": "N on a site of O, with a displaced O atom 2.9 Å from it. Nearest to the guest are 1 Si at 1.65 Å and 1 Hf at 2.03 Å."}, "C": {"r2SCAN_energy_eV": 0.24, "is": "N on a site of O, with a displaced O atom 3.0 Å from it. Nearest to the guest are 1 Si at 1.65 Å and 1 Hf at 2.04 Å."}, "D": {"r2SCAN_energy_eV": 0.36, "is": "N on a site of O, with a displaced O atom 2.8 Å from it. Nearest to the guest are 1 Si at 1.68 Å and 1 Hf at 1.99 Å."}, "E": {"r2SCAN_energy_eV": 0.38, "is": "N on a site of O, with a displaced O atom 2.9 Å from it. Nearest to the guest are 1 Si at 1.65 Å and 1 Hf at 2.01 Å."}, "F": {"r2SCAN_energy_eV": 0.41, "is": "N on a site of O, with a displaced O atom 3.0 Å from it. Nearest to the guest are 1 Si at 1.66 Å and 1 Hf at 2.04 Å."}, "G": {"r2SCAN_energy_eV": 0.42, "is": "N on a site of O, with a displaced O atom 2.5 Å from it. Nearest to the guest are 1 Si at 1.69 Å and 1 Hf at 1.98 Å."}, "H": {"r2SCAN_energy_eV": 0.48, "is": "N on a site of O, with a displaced O atom 2.6 Å from it. Nearest to the guest are 1 Si at 1.68 Å and 2 Hf at 2.02 to 2.07 Å."}, "I": {"r2SCAN_energy_eV": 0.79, "is": "N between the sites. Nearest to the guest are 2 Si at 1.80 to 1.82 Å, 1 Hf at 2.19 Å and 1 O at 2.25 Å."}, "J": {"r2SCAN_energy_eV": 0.97, "is": "N 0.6 Å from a site of O, with a displaced O atom 2.3 Å from it. Nearest to the guest are 1 Si at 1.70 Å and 2 Hf at 1.98 to 2.02 Å."}}, "hops": [{"hop": 1, "between": ["E", "A"], "largest_moves": "O by 1.0 Å", "r2SCAN_energies_along_it_eV": [0.38, 0.52, 0.33, 0.08, 0.0]}, {"hop": 2, "between": ["E", "G"], "largest_moves": "O by 0.6 Å", "r2SCAN_energies_along_it_eV": [0.38, 0.42, 0.46, 0.44, 0.42]}, {"hop": 3, "between": ["D", "G"], "largest_moves": "O by 1.1 Å", "r2SCAN_energies_along_it_eV": [0.36, 0.56, 0.8, 0.59, 0.42]}, {"hop": 4, "between": ["H", "D"], "largest_moves": "O by 1.4 Å and O by 1.0 Å", "r2SCAN_energies_along_it_eV": [0.48, 0.87, 0.67, 0.58, 0.36]}, {"hop": 5, "between": ["H", "F"], "largest_moves": "O by 0.5 Å", "r2SCAN_energies_along_it_eV": [0.48, 0.49, 0.47, 0.43, 0.41]}, {"hop": 6, "between": ["J", "F"], "largest_moves": "O by 1.5 Å and N by 0.7 Å", "r2SCAN_energies_along_it_eV": [0.97, 1.25, 0.96, 0.51, 0.49, 0.41]}, {"hop": 7, "between": ["J", "I"], "largest_moves": "O by 1.6 Å and N by 0.8 Å", "r2SCAN_energies_along_it_eV": [0.97, 1.36, 1.1, 0.86, 0.79]}, {"hop": 8, "between": ["I", "I"], "largest_moves": "N by 1.3 Å", "r2SCAN_energies_along_it_eV": [0.79, 1.24, 1.64, 1.18, 0.79], "is_the_highest": true}, {"hop": 9, "between": ["A", "B"], "largest_moves": "O by 1.8 Å", "r2SCAN_energies_along_it_eV": [0.0, 0.22, 0.35, 0.7, 0.35, 0.02]}, {"hop": 10, "between": ["B", "B"], "largest_moves": "O by 0.9 Å and O by 0.9 Å", "r2SCAN_energies_along_it_eV": [0.02, 0.26, 0.57, 0.26, 0.02]}], "a_sequence_of_hops_that_repeats": [1, 2, 3, 4, 5, 6, 7, 8, 7, 6, 5, 4, 3, 2, 1, 9, 10, 9], "at_the_highest_saddle": "Nearest to the guest are 2 Si at 1.85 Å."}, "r2SCAN_as_relaxed_by_sites_in_the_supercell_eV": {"96": 1.58, "324": 1.64, "96, for the larger cell's form and saddle": 1.58}, "structures": {"about": "The cells are the host's r²SCAN ones. The atoms are those within 4.5 Å of the guest, in Å from it, as r²SCAN relaxed them. The saddle needn't lie beside the lowest form.", "space_group": "I4_1/amd (141)", "conventional_cell_ang": [[6.582, 0.0, 0.0], [0.0, 6.582, 0.0], [0.0, 0.0, 5.971]], "supercell_ang": [[-9.872, 9.872, 8.957], [9.872, -9.872, 8.957], [9.872, 9.872, -8.957]], "lowest_form": ["N 0.00 0.00 0.00", "Si 1.21 0.10 1.12", "Hf -2.01 0.04 -0.39", "Hf 1.17 -0.01 -1.77", "O -0.90 0.12 -2.34", "O 2.50 0.20 0.13", "O 1.28 -1.09 2.25", "O 1.21 1.32 2.23", "O -2.13 -1.14 1.58", "O 1.24 2.17 -1.48", "O -2.09 1.32 1.55", "O -0.20 -2.52 -1.60", "O 1.93 -1.93 -1.41", "O -2.10 2.17 -0.79", "O -2.34 -2.00 -0.74", "O 0.00 -3.15 0.78", "Si 1.10 -3.03 -0.48", "Si -2.09 0.10 2.61", "O 0.00 3.37 0.69", "Si 1.22 3.36 -0.39", "O -0.87 0.09 3.69", "Hf -2.09 -3.17 1.09", "Si -2.11 0.08 -3.39", "O 3.31 0.18 -2.28", "O 2.36 -3.20 0.72", "O -3.33 0.10 -2.35", "Si -1.80 -3.15 -1.87", "Hf -2.08 3.36 1.10", "O 1.14 -1.15 -3.77", "O -4.18 0.13 0.03", "O 1.20 1.31 -3.82", "O 2.43 3.38 0.70", "Hf 1.20 -3.18 2.56", "Hf 1.22 0.09 4.09", "Si -2.09 3.37 -1.87", "Hf 1.21 3.37 2.61", "Hf 4.48 0.08 -0.39"], "highest_saddle": ["N 0.00 0.00 0.00", "Si -1.38 -1.05 -0.64", "Si 1.38 -1.05 0.64", "O -2.34 -0.15 0.45", "O 2.34 -0.15 -0.45", "Hf -1.53 1.75 0.69", "Hf 1.53 1.75 -0.69", "O -0.42 -1.48 -1.98", "O 0.42 -1.48 1.98", "O -0.45 2.24 -1.23", "O 0.46 2.24 1.23", "O 1.52 -2.44 -0.34", "O -1.52 -2.44 0.34", "Hf 1.68 -1.30 -2.23", "Hf -1.68 -1.30 2.23", "O 1.56 0.76 -2.69", "O -1.56 0.76 2.69", "O -2.73 -1.18 -1.81", "O 2.73 -1.18 1.81", "Si -1.66 2.06 -2.27", "Si 1.66 2.06 2.27", "O -2.87 1.97 -1.20", "O 2.87 1.97 1.20", "O -1.58 0.83 -3.33", "O 1.58 0.83 3.33", "Hf -1.61 -1.29 -3.68", "Hf 1.61 -1.29 3.68", "O -3.71 2.03 1.16", "O 3.71 2.03 -1.16", "O -1.67 4.06 0.35", "O 1.68 4.06 -0.35", "O 0.44 -1.30 -4.21", "O -0.44 -1.30 4.22"]}, "warnings_in_any_run_including_those_set_aside": {"cutoff_below_recommended": "The cutoff of 420 eV is below the recommended 500 eV.", "changed_orbitals": "An atom's p, d or f electrons moved to other orbitals or atoms between two SCF runs.", "neb_end_point": "The first end point is at least 0.234 eV higher than another geometry on the same side of the energy maximum, so the barrier from this end point is underestimated.", "neb_electronic_states": "The barrier may be based on energies from two different electronic states.", "barrier_in_doubt": "The path is highest at an end point, so it has no barrier, to the accuracy of force_tolerance."}, "run_times": ["a first look at one charge, with several r²SCAN relaxations side by side, in our DFT code (97 atoms): 507 s on 16 vCPUs (AMD EPYC).", "a stretch of the search, which is many r²SCAN relaxations and elastic bands, in our DFT code, 5 runs (97 to 325 atoms): 5,462 to 6,318 s each on 16 vCPUs (AMD EPYC).", "r²SCAN single point, in our DFT code, 2 runs (97 atoms): 23 to 25 s each on 16 vCPUs (AMD EPYC).", "r²SCAN single point, at the higher cutoff and on the finer mesh, in our DFT code, 4 runs (325 atoms): 98 to 168 s each on 16 vCPUs (AMD EPYC).", "relaxations in r²SCAN and then in HSE06, in our DFT code, 2 runs (97 atoms): 96 to 107 s each on 16 vCPUs (AMD EPYC).", "elastic bands in r²SCAN and then in HSE06, with their ends' relaxations, in our DFT code, 2 runs (97 atoms): 409 to 776 s each on 16 vCPUs (AMD EPYC).", "HSE06 single point, in our DFT code (97 atoms): 63 s on 16 vCPUs (AMD EPYC).", "r²SCAN single points that test a closed shell against spin-polarised states, in our DFT code, 3 runs (97 to 325 atoms): 62 to 448 s each on 16 vCPUs (AMD EPYC)."]}